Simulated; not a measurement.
{"film": "amorphous In–Ga–Zn oxide (In:Ga:Zn = 5:1:6)", "defect": "one added H", "method": "Plane-wave PAW DFT in VASP 6.6.1, with the potentials In_d, Ga_d_GW, Zn, O and H, at 450 eV, in a periodic amorphous cell of about 72 metal atoms, made self-consistent at the one k-point (¼, ¼, ¼). Each run begins with a rough one in PBEsol, which in a charged cell gives a BRMIX warning, as it starts from neutral atoms. Every run is a single point at a structure that r²SCAN relaxed in our DFT code, in a cell that a learned potential had quenched. A defect's structure is a minimum from a search about one site. It needn't be the lowest there, nor its charge the stable one. The cell has one defect for about 100 O, and a uniform background cancels any charge. Its O are matched to the perfect film's by the least movement, which also names any vacant site, and a distance from the defect is from the nearest of that site and its H. r²SCAN and LAK are meta-GGAs, and HSE06 is a screened hybrid. A quadrupole coupling, as NMR sees it, is C_Q = eQV_zz/h, where V_zz is the largest principal value in size of the electric field gradient at the nucleus, with the atoms at rest and no spin. η is that tensor's asymmetry, from 0 to 1, and near 1 the sign of C_Q means little. Q is 2.85783 for ²H, −25.58 for ¹⁷O, 772 for ¹¹⁵In, 107 for ⁷¹Ga and 122 for ⁶⁷Zn, in mb (Pyykkö, Mol. Phys. 116, 1328, 2018), the last good to 8%. The cores are frozen, so their polarisation is left out. The atoms described are any H, any hydroxyl's O, the nearest metal to any H on metal and, where electrons are trapped, the nearby metal or pair of metals whose spheres gain most s electrons in r²SCAN. Beside an H, those must also match the metals that hold the electrons in our DFT code. If that leaves no O or no metal, the most changed one is added, which is that within 4 Å whose 1s level the defect moves most, up or down. In, Ga and Zn count as bonded to O within 2.65, 2.35 and 2.5 Å, and to H within 2.45, 2.2 and 2.25, and H to O within 1.3.", "film's_making": "The film is modelled by 7 cubic, periodic and stoichiometric cells of 162 atoms, with no surface and no hydrogen of their own. A learned potential cooled each from a melt, at 10 K/ps from 1,900 to 700 K, at no pressure. 1 more of this film's cells was dropped for beginning to crystallise. r²SCAN relaxed the cells to zero pressure, though a cube keeps a shear stress of about 1 GPa, and aged them: it put a vacancy (neutral, and +2) or a proton at each O, or a hydride beside each metal atom, relaxed, undid that and relaxed again, and kept any form that was over 0.04 eV lower with no O–O or metal–metal bond. A wider search can still find lower ones. A sputtered or ALD film isn't made so, and its structure may differ.", "known_errors": "Against PySCF's r²SCAN with all electrons in 11 small molecules, the gradients at In, Ga and Zn were on average 10 to 12% too small with the usual potentials, and 2 to 4% with semicore ones, which free the next s and p shells. With either they were about 4% too small at O, and 3% too large at H. In four cells of amorphous InGaZnO₄, semicore potentials raised In's by 10%, Ga's by 9% and Zn's by 4%. No value here is corrected for that. In five defects' cells with the usual potentials, a cutoff of 600 eV or four k-points moved an element's in r²SCAN by under 1% on average. No larger cell was tried, and no second code has repeated a film.", "lab_check": "Against seven measured couplings of Zn, Ga and O in crystalline oxides and hydroxides, r²SCAN's median miss was 20%, which misses our bar of 15%, LAK's 20% and HSE06's 18%. r²SCAN's were 20 to 26% too small at three Ga, 43% at the one Zn, and up to 17% too large at three O. With semicore potentials, which we tried afterwards, its median miss was 18%. We found none at In or H, or in a film.", "series": "Quadrupole couplings: added H atoms in amorphous In–Ga–Zn oxide (In:Ga:Zn = 5:1:6)", "cell": {"name": "cell 4, site 151, from a search of the whole cell", "atoms_with_no_defect": "In30 Ga6 Zn36 O90", "side_Å": 12.75, "film's_density_g/cm³": 6.14}, "charge": "−1", "hydrogen_is": "a hydroxyl", "atoms_within_4_Å_of_the_defect_or_described_below,_by_their_numbers_in_this_cell,_xyz_in_Å": "H 162: 0.00 0.00 0.00; O 131: -0.61 0.67 -0.34; Zn 57: -1.17 -0.02 -2.17; Zn 41: 1.89 1.03 1.41; O 158: 1.97 -1.09 -1.37; Ga 30: 0.34 2.36 -1.26; O 122: 0.29 1.33 2.37; In 18: -1.26 -2.41 0.28; O 127: 1.89 1.97 -0.35; In 29: -1.27 2.14 1.32; Zn 48: -3.12 -0.17 0.05; O 97: 2.56 -0.90 1.66; O 84: -0.06 1.56 -2.86; O 151: -1.08 3.24 -0.43; In 26: 2.42 -2.45 0.22; In 12: 3.01 0.69 -1.66; O 138: 0.54 -3.53 -0.14; O 143: -3.07 0.15 -1.91; O 83: -3.09 1.20 1.48; O 142: -0.47 -1.23 -3.42; Zn 59: 0.20 0.03 3.73; Zn 67: 1.20 -2.06 -2.89", "about_this_form": ["Unlike most, this form came from a search of the whole cell, and its H lies within 3.5 Å of the site.", "In r²SCAN this form's highest filled level lies over the conduction edge or within 0.3 eV of it, so in a larger cell the band may take its electrons.", "Its H is bonded as at charge +1, and metals nearby trap the two further electrons. Except in Ga-rich films with no In, such forms nearly always lie over their site's form at +1 in HSE06, even with the Fermi level at the conduction edge.", "The film doesn't go back once this defect is undone, so its changes include a lasting rearrangement."], "nuclei": [{"nucleus": "²H of atom 162", "is": "a hydroxyl's H", "neighbours_(and_how_many_O_each_metal_has)": "nearest O at 0.967 and 2.63 Å; its O has Zn at 2.04 Å (4 O), Ga at 2.15 Å (5 O), In at 2.31 Å (5 O)", "C_Q_MHz": {"r²SCAN": 0.296, "LAK": 0.296, "HSE06": 0.298}, "η": {"r²SCAN": 0.03, "LAK": 0.04, "HSE06": 0.03}}, {"nucleus": "¹⁷O of atom 131", "is": "a hydroxyl's O", "neighbours_(and_how_many_O_each_metal_has)": "Zn at 2.04 Å (4 O), Ga at 2.15 Å (5 O), In at 2.31 Å (5 O); H at 0.967 Å", "from_the_defect_Å": 0.97, "in_the_perfect_film": "Zn at 2.00 Å (4 O), In at 2.04 Å (4 O), Zn at 2.05 Å (4 O)", "moved_from_there_Å": 1.2, "in_the_perfect_film_in_r²SCAN": {"C_Q_MHz": -4.01, "η": 0.51}, "C_Q_MHz": {"r²SCAN": -6.58, "LAK": -6.92, "HSE06": -6.59}, "η": {"r²SCAN": 0.41, "LAK": 0.37, "HSE06": 0.43}}, {"nucleus": "¹¹⁵In of atom 18", "is": "a metal with a share of the trapped electrons", "neighbours": "O at 2.16, 2.23 and 2.29 Å; nearest metal Zn at 2.89 Å", "from_the_defect_Å": 2.73, "in_the_perfect_film": "O at 2.04, 2.09, 2.11 and 2.12 Å; nearest metal Zn at 3.28 Å", "moved_from_there_Å": 1.15, "s_electrons_gained_in_r²SCAN": 0.25, "in_the_perfect_film_in_r²SCAN": {"C_Q_MHz": -233, "η": 0.96}, "C_Q_MHz": {"r²SCAN": 239, "LAK": 245, "HSE06": 251}, "η": {"r²SCAN": 0.85, "LAK": 0.94, "HSE06": 0.9}}], "other_atoms_within_4_Å": {"columns": "the atom (and its neighbours), its distance from the defect in Å, C_Q in MHz in the perfect film in r²SCAN, the same here in r²SCAN, LAK and HSE06, and η here in r²SCAN", "rows": ["Zn 57 (4 O) 2.46 -21.8 29.9 30.3 30.1 0.67", "Zn 41 (4 O) 2.57 -13.7 -16.2 -16.3 -16.7 0.60", "O 158 (In2Zn) 2.63 4.95 4.72 4.37 4.94 0.33", "Ga 30 (5 O, was 4 O) 2.70 22.2 21.2 21.5 21.9 0.05", "O 122 (InZn2) 2.73 4.52 4.42 4.05 4.64 0.49", "O 127 (InGaZn) 2.75 4.19 3.50 3.33 3.62 0.33", "In 29 (5 O, was 4 O) 2.82 195 136 135 142 0.40", "Zn 48 (3 O, was 4 O) 3.12 15.7 28.7 28.9 28.5 0.35", "O 97 (InZn3) 3.18 -2.45 -3.01 -2.79 -3.20 0.42", "O 84 (GaZn3) 3.26 4.07 -3.49 -3.34 -3.63 0.78", "O 151 (In2Ga) 3.44 5.04 4.67 4.27 5.00 0.44", "In 26 (5 O) 3.45 193 116 113 122 0.87", "In 12 (5 O) 3.51 229 221 219 235 0.45", "O 138 (In2Zn2) 3.58 -3.83 2.14 2.00 2.25 0.26", "O 143 (InZn3) 3.62 -1.83 -2.56 -2.43 -2.57 0.78", "O 83 (InZn3) 3.63 3.39 3.04 2.75 3.22 0.55", "O 142 (Zn4) 3.66 -1.99 1.49 1.34 1.58 0.84", "Zn 59 (4 O) 3.74 14.7 24.6 25.1 25.1 0.92", "Zn 67 (4 O) 3.74 28.8 28.0 28.5 28.5 0.46"]}, "run_times": ["r²SCAN ground state, with core levels and field gradients, in VASP, 2 runs (162 to 163 atoms): 558 to 671 s each on 16 vCPUs (AMD EPYC).", "LAK ground state, with core levels and field gradients, in VASP (163 atoms): 531 s on 16 vCPUs (Intel Xeon).", "HSE06 ground state, with core levels and field gradients, in VASP (163 atoms): 2,573 s on 16 vCPUs (Intel Xeon)."]}